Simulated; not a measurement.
{"formula": "Co8O2(TeO6)(AsO4)2", "space_group": "P2_1/c", "property": "band gap and magnetic moments under pressure", "method": {"name": "r²SCAN+U (U = 2.3 eV on Co), from cells of slightly less and more volume with the shape and atoms relaxed, at 0 K", "program": "dft", "known_error": "In our tests of r²SCAN on nine mostly stiff crystals without moments, the gap's dE/d ln V was on average 1.0 eV from the measured one and its dE/dP 7 meV per GPa, though a soft crystal's error per GPa can be many times that, and those tests say nothing of a magnet's slopes."}, "notes": ["The slopes leave out spin–orbit coupling, which can change them.", "The remaining notes are on the crystal's structure and ground state.", "The crystal's structure is within 0.1 Å of space group Cmce.", "In our tests on oxides, the gap in r²SCAN with a U missed measured ones by 0.5 eV on average, and was about as often too wide as too narrow.", "r²SCAN+U can choose the wrong magnetic order, or give one to a crystal that really has none.", "With a U, an order of the d orbitals can distort a crystal far more than it really does."], "caution": "Some of these results are doubtful; see the notes after them.", "values": {"gap_slope_with_pressure_meV_per_GPa": -7.4, "gap_slope_with_log_volume_eV": 1.04, "least_direct_gap_slope_with_log_volume_eV": 1.07, "log_moment_slope_with_log_volume": 0.07, "hydrostatic_bulk_modulus_GPa": 140}, "structure": {"cell": {"a": 12.238, "b": 8.494, "c": 6.033, "beta": 104.05}, "sites": [["Co", "4e", 0.1153, 0.1268, 0.555], ["Co", "4e", 0.1494, 0.7458, 0.3229], ["Co", "4e", 0.2721, 0.0272, 0.1353], ["Co", "4e", 0.3877, 0.7497, 0.9419], ["As", "4e", 0.3797, 0.1086, 0.6882], ["Te", "2a", 0, 0, 0], ["O", "4e", 0.0172, 0.7274, 0.5099], ["O", "4e", 0.1165, 0.0041, 0.8333], ["O", "4e", 0.1186, 0.0063, 0.2777], ["O", "4e", 0.2619, 0.7181, 0.6285], ["O", "4e", 0.2632, 0.23, 0.6297], ["O", "4e", 0.3717, 0.5054, 0.4127], ["O", "4e", 0.3729, 0.505, 0.9561], ["O", "4e", 0.4929, 0.2273, 0.7467]], "relaxed_in": "r²SCAN+U (U = 2.3 eV on Co)", "starting_structure": "a measured one from the Crystallography Open Database"}, "ground_state": {"method": "r²SCAN+U", "program": "dft", "energy_above_hull_meV_per_atom": 0, "band_gap_eV": 1.72, "band_gap_with_spin_orbit_eV": 1.72, "magnetic_order": "antiferromagnetic"}, "notes_on_the_results": {"notes": ["With 2% less and more volume (steps of 0.02 in ln V), and the shape and atoms relaxed, in the same magnetic order, the pressure changes by +2.92 and −2.69 GPa, which is a bulk modulus of 140 GPa. Each 1% of volume changes a by 0.31%, b by 0.40% and c by 0.29%, and the angles too.", "The r²SCAN+U gap changes by −20 meV when squeezed and by +22 meV when stretched, so dE/d ln V is 1.04 eV and dE/dP is −7.4 meV per GPa.", "The least direct gap changes by −20 meV when squeezed and by +23 meV when stretched, so its dE/d ln V is 1.07 eV and its dE/dP is −7.6 meV per GPa.", "The integral of the spin density's size, which is 0.86 μB per atom, changes by −0.15% when squeezed and by +0.15% when stretched, so d ln m/d ln V is 0.07.", "Its elastic constants didn't settle whether the structure is mechanically stable, and these results are for it with its symmetry kept.", "The remaining notes are on the crystal's structure and ground state.", "The crystal's relaxation began in space group Cmce with 54 atoms in the primitive cell, and didn't keep that symmetry."]}, "run_times": {"this_property": ["r²SCAN+U relaxation in a fixed cell, 7 runs (54 atoms, 72 k-points, spin-polarised): from 6.6 min to 20 min (both of those: 6 steps) on 16 vCPUs, summing to 83 min.", "r²SCAN+U single point with band energies, 3 runs (54 atoms, 72 k-points, bands at 48 k-points, spin-polarised): 2.8 to 5.1 min each on 16 vCPUs, summing to 12 min.", "Together these used 25 vCPU-hours."]}}